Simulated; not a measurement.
{"formula": "Nd2Br3", "space_group": "C2/m", "property": "refractive index and optical absorption", "method": {"name": "r²SCAN+rVV10 by independent particles, moved to HSE06's gap, without excitons, local fields, phonons or spin–orbit coupling", "program": "our DFT code", "known_error": "We have no test with 4f electrons held in the core, and in our tests on 54 other crystals with direct gaps over 1.2 eV, it missed the refractive index measured below the gap by 3% on average."}, "notes": ["The 4f electrons of Nd are held in the core, so every transition from or to them is missing, and the real crystal can absorb light below these onsets.", "The onsets share the error of HSE06's gap. In our tests on six semiconductors with 4f electrons in the core, HSE06's gap was narrower than the measured one, mostly an edge of absorption, by 0.35 eV on average and by up to 0.6.", "Coordinates of k are in the reciprocal axes of the conventional cell.", "The remaining notes are on the crystal's structure and ground state.", "Nd is calculated as trivalent, with its 4f electrons held in the core, so their moment and levels are left out. Its PAW file is pslibrary's, regenerated with an added f projector that was set by agreement with VASP.", "Nd is really divalent in salts such as its diiodide, but is held trivalent here. This crystal's salt-forming anions can't take three electrons from each Nd, so it may really hold Nd²⁺, with another gap, volume and energy, or lie above a mixture that does."], "structure": {"cell": {"a": 16.246, "b": 4.088, "c": 10.877, "beta": 117.76}, "sites": [["Nd", "4i", 0.0876, 0, 0.4478], ["Nd", "4i", 0.3621, 0, 0.2074], ["Br", "4i", 0.155, 0, 0.0121], ["Br", "4i", 0.2679, 0, 0.3802], ["Br", "4i", 0.451, 0, 0.7723]], "relaxed_in": "r²SCAN+rVV10", "starting_structure": "a calculated one from the Alexandria database"}, "values": {"refractive_index_at_long_wavelengths": 2.85, "electronic_permittivity": 8.12, "refractive_index_at_589_nm": 2.9, "refractive_index_at_589_nm_by_polarisation": {"at 54° from a": 2.3, "at 27° from c": 2.53, "along b": 3.76}, "birefringence_at_long_wavelengths": 0.211, "birefringence_at_589_nm": 1.464, "abbe_number": null, "onset_of_direct_absorption_at_1_per_μm_eV": 1.09, "onset_above_band_gap_eV": 0.19, "onset_of_direct_absorption_at_10_per_μm_eV": 1.34, "direct_absorption_at_589_nm_per_μm": 29, "efficiency_of_an_ideal_solar_cell_0.5_μm_thick_by_direct_absorption_percent": 24.6}, "ground_state": {"method": "r²SCAN+rVV10", "program": "our DFT code", "energy_above_hull_meV_per_atom": 0, "magnetic_order_without_4f_moments": "none"}, "notes_on_the_results": {"notes": ["Every transition is moved up by 0.42 eV, which makes the least direct gap 1.09 eV, as in HSE06. The band gap in HSE06 is 0.90 eV, and without phonons nothing is absorbed between the two.", "The transition across r²SCAN+rVV10's least direct gap, at a point near k = (1, 0.42, 0), is weak: its Kane energy 2|p|²/m is 0.05 eV, as a mean over polarisations. No transition at that point up to 3.0 eV higher has a mean Kane energy of 1 eV.", "Some polarisation reaches 1 per μm at 1.09 eV, and at 1.24 eV all of them do, a spread of 0.15 eV. The first polarisation lies along b and the last at 54° from a, 90° apart.", "Up to 8 eV, the mean ε₂, smoothed by 0.1 eV, has peaks of 8.0 at 1.7 eV, 7.4 at 2.1 eV, 4.6 at 2.9 eV and 3.3 at 4.7 eV.", "Light of 589 nm lies above the direct gap, so the index there is the real part of a complex one, which we haven't tested and which can change fast with the wavelength. The mean index doesn't rise from 656 nm to 486, where it is 2.41 and 1.85, so it has no Abbe number.", "Sunlight (AM1.5G) offers 52.1 mA/cm² above the band gap of 0.90 eV, of which a film 500 nm thick on a mirror, with no reflection at its front, absorbs 43.9 by direct transitions. With only the radiative loss of a perfect absorber with that gap, a film's efficiency would be 24.6%."]}, "run_times": {"this_property": ["Our DFT code, HSE06 single point with band energies (10 atoms, 54 k-points, bands at 7 k-points): 2.7 min on 16 vCPUs (AMD EPYC).", "Our DFT code, r²SCAN+rVV10 single point with independent-particle optics (10 atoms, 108 k-points, 119 bands, k·p interpolation between the k-points): 68 s on 4 vCPUs (Intel Xeon).", "Our DFT code, r²SCAN+rVV10 single point with independent-particle optics (10 atoms, 108 k-points, 1 k-point for the optics, 37 empty bands): 44 s on 4 vCPUs (Intel Xeon).", "Together these used 51 vCPU-minutes."]}}